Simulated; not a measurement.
{"formula": "RbAgTeCl6", "space_group": "P312", "property": "orbital make-up of the electronic states", "method": {"name": "r²SCAN+rVV10, with Löwdin's projections of the states", "program": "our DFT code", "known_error": "In our tests on 61 crystals, our DFT code and VASP agreed within 0.05 eV on a centre and 1 point on a share nine times in ten, but another choice of orbitals often changes a share by 10 to 60% of itself, and typically moves a centre by 0.1 eV, or by 0.3 for an early metal's d and 0.7 for a metal's p."}, "notes": ["Our DFT code projects the states on free atoms' orbitals, made orthogonal by Löwdin's method, and our own script averages over energy, so counts and shares are approximate.", "A shell's centre is the mean energy of the middle 80% of its filled states, over all its element's atoms, and its marks are the means around their 10% and 90% points. Its count includes its share of the bonds, so a formally empty shell has one too.", "Energies are from the valence-band top, and states are counted down to −12 eV, or −17 for Rb 4p, Te 5s, Te 5p and Cl 3p. A shell may have gaps between its marks, so its centre is a mean and needn't be a level. Weight in a distant band can pull a mark far out, and the centre too.", "The shares of the highest filled and the lowest empty state are means over any states that are degenerate with them. Those within 0.3 eV can differ, since a flatter band nearby can outweigh that state.", "The rest of the states lies in shells that aren't named, such as most elements' outer s, or in no orbital, as between the atoms. Most metals' empty p shells aren't projected on, so their neighbours' counts and shares take in part of that weight.", "These states are calculated without spin–orbit coupling, which would split Rb 4p and Te 5p.", "The remaining notes are on the crystal's structure and ground state.", "r²SCAN+rVV10 puts Cu's and Ag's filled d levels too high, so such a compound's gap is typically 1 to 2 eV too narrow, and can close.", "With spin–orbit coupling a gap in r²SCAN+rVV10 is usually too narrow, so it needn't be nearer the real one than the gap without."], "structure": {"cell": {"a": 6.955, "c": 6.806}, "sites": [["Rb", "1a", 0, 0, 0], ["Ag", "1d", "1/3", "2/3", 0.5], ["Te", "1f", "2/3", "1/3", 0.5], ["Cl", "6l", 0.3825, 0.0191, 0.7176]], "relaxed_in": "r²SCAN+rVV10", "starting_structure": "a calculated one from the Alexandria database"}, "values": {"filled_shells": {"Rb 4p": {"electrons_per_atom": 6.0, "centre_eV": -9.48, "lower_mark_eV": -9.5, "upper_mark_eV": -9.4}, "Ag 4d": {"electrons_per_atom": 9.9, "centre_eV": -1.4, "lower_mark_eV": -3.0, "upper_mark_eV": -0.1}, "Te 5s": {"electrons_per_atom": 2.0, "centre_eV": -10.84, "lower_mark_eV": -16.0, "upper_mark_eV": -0.7}, "Te 5p": {"electrons_per_atom": 2.6, "centre_eV": null, "lower_mark_eV": null, "upper_mark_eV": -4.8}, "Cl 3p": {"electrons_per_atom": 5.5, "centre_eV": -2.44, "lower_mark_eV": -4.5, "upper_mark_eV": -0.9}}, "shares_within_0.3_eV_of_the_valence_band_top_percent": {"Ag 4d": 54, "Cl 3p": 43, "Te 5p": 1, "the rest": 2}, "shares_within_0.3_eV_of_the_conduction_band_bottom_percent": {"Te 5p": 52, "Cl 3p": 37, "the rest": 10}, "shares_of_the_highest_filled_state_percent": {"Ag 4d": 53, "Cl 3p": 45, "the rest": 1}, "shares_of_the_lowest_empty_state_percent": {"Te 5p": 53, "Cl 3p": 36, "the rest": 11}}, "ground_state": {"method": "r²SCAN+rVV10", "program": "our DFT code", "energy_above_hull_meV_per_atom": 55, "magnetic_order": "none"}, "notes_on_the_results": {"notes": ["Part of Te 5p lies far down, among the s bands, which pull its lower mark down to −14.9 eV, and can pull its centre too, which comes out at −6.05 eV, so neither is given as a value.", "The highest energy at which Rb 4p holds most of the states is −9.37 eV, and the next band begins 4.20 eV above that."]}, "run_times": {"this_property": ["Our DFT code, r²SCAN+rVV10 single point with density of states (9 atoms, 4×4×4 k-mesh, 648-point k-mesh for the density of states): 11 s on 16 vCPUs (AMD EPYC)."]}}